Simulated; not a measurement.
{"formula": "ZrCo6Ga5", "space_group": "Cmmm", "property": "a calculation that gave no result", "of": {"calculation": "magnetocrystalline anisotropy", "settings": {"functional": "r2SCAN", "self-consistent": false}}, "method": {"name": "magnetocrystalline anisotropy, for the crystal as relaxed in r²SCAN", "program": "dft"}, "notes": ["The remaining notes are on the crystal's structure and ground state.", "r²SCAN puts the magnetic metals Cr, Fe and Co too low in energy beside many of their compounds, so one that has been made can seem unstable, most of all where that element is among its competing phases.", "r²SCAN can give a metal moments that are too large, or that the real one lacks, and can choose the wrong order."], "structure": {"cell": {"a": 4.163, "b": 12.505, "c": 5.737}, "sites": [["Zr", "2a", 0, 0, 0], ["Co", "4l", 0, 0.5, 0.2665], ["Co", "8n", 0, 0.1711, 0.2571], ["Ga", "2d", 0, 0, 0.5], ["Ga", "4i", 0, 0.334, 0], ["Ga", "4j", 0, 0.3344, 0.5]], "relaxed_in": "r²SCAN", "starting_structure": "a calculated one from the Alexandria database"}, "ground_state": {"method": "r²SCAN", "program": "dft", "energy_above_hull_meV_per_atom": 37, "magnetic_order": "antiferromagnetic"}, "notes_on_the_results": {"notes": ["The anisotropy is not settled, since the spins' response to spin–orbit coupling comes out unstable. An unstable response may be the method's fault, or the calculated collinear order may be no minimum."]}, "run_times": {"this_calculation": ["r²SCAN single point with force-theorem magnetic anisotropy, stopped by an error, 3 runs (12 atoms, 315 k-points, spin-polarised): 1.7 to 2.8 min each on 16 vCPUs (AMD EPYC), summing to 6.4 min."]}}